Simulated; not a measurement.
{"formula": "Mn3Al4Cr2O12", "space_group": "C2/m", "property": "magnetic ground state among collinear orders", "method": {"name": "r²SCAN+U (U = 1.7 eV on Mn and 1 eV on Cr)", "program": "dft", "known_error": "On oxides and halides with a U in our tests, it told rightly whether a magnet has a net moment or is an antiferromagnet in 158 of 184, missed measured ordered moments by 0.3 μB on average, and gave an order to 10 of 11 that really have none. Its competing phases and elements may have used any of our builds. Put on one zero, their energies agreed within 0.13 meV per atom in nine of ten, but about one magnetic run in fifty ended in another state."}, "notes": ["The moments are spins alone, and a site's is that within a sphere whose radius is about 0.4 of its atom's shortest bond.", "A label such as Mn1 counts that element's sites, in the structure's order.", "In our tests on oxides, the gap in r²SCAN with a U missed measured ones by 0.5 eV on average, and was about as often too wide as too narrow."], "caution": "Some of these results are doubtful; see the notes after them.", "values": {"magnetic_order": "antiferromagnetic", "kind_of_order_is_decided_in_this_method": true, "net_moment_μB_per_formula_unit": 0.0, "site_moments_μB": {"Mn1": [4.01, -4.01], "Mn2": [4.01, -4.01], "Mn3": [4.01, -4.01], "Cr1": [2.45, -2.45], "Cr2": [2.44, -2.44], "Cr3": [2.46, -2.46], "O3": [0.03, -0.03], "O4": [0.03, -0.03], "O8": [0.04, -0.04], "O9": [0.03, -0.03]}, "list_of_orders": [{"order": "the ground state's order (spins opposed in all of the Cr2–Cr3 pairs at 2.99 Å, all of the Cr3–Mn2 pairs at 3.38 Å, none of the Cr1–Mn1 pairs at 3.40 Å, none of the Cr3–Mn2 pairs at 3.41 Å and all of the Cr3–Mn3 pairs at 3.43 Å)", "energy_meV_per_magnetic_atom": -27}, {"order": "spins opposed in all of the Cr2–Cr3 pairs at 2.99 Å, all of the Cr3–Mn2 pairs at 3.38 Å, half of the Cr1–Mn1 pairs at 3.40 Å, all of the Cr3–Mn2 pairs at 3.41 Å and all of the Cr3–Mn3 pairs at 3.43 Å", "energy_meV_per_magnetic_atom": -27}, {"order": "spins opposed in half of the Cr2–Cr3 pairs at 2.99 Å, all of the Cr3–Mn2 pairs at 3.38 Å, none of the Cr1–Mn1 pairs at 3.40 Å, none of the Cr3–Mn2 pairs at 3.41 Å and none of the Cr3–Mn3 pairs at 3.43 Å", "energy_meV_per_magnetic_atom": -26}, {"order": "Cr opposed to Mn (spins opposed in none of the Cr2–Cr3 pairs at 2.99 Å, all of the Cr3–Mn2 pairs at 3.38 Å, all of the Cr1–Mn1 pairs at 3.40 Å, all of the Cr3–Mn2 pairs at 3.41 Å and all of the Cr3–Mn3 pairs at 3.43 Å)", "energy_meV_per_magnetic_atom": -23}, {"order": "parallel spins", "energy_meV_per_magnetic_atom": 0}]}, "structure": {"cell": {"a": 19.451, "b": 5.79, "c": 8.305, "beta": 114.32}, "sites": [["Mn", "4i", 0.0836, 0, 0.7129], ["Mn", "4i", 0.2474, 0, 0.6215], ["Mn", "4i", 0.4173, 0, 0.0465], ["Al", "4e", 0.25, 0.25, 0], ["Al", "4i", 0.1666, 0, 0.1642], ["Al", "8j", 0.0849, 0.2495, 0.3316], ["Cr", "2a", 0, 0, 0], ["Cr", "2d", 0, 0.5, 0.5], ["Cr", "4i", 0.3321, 0, 0.3337], ["O", "4i", 0.0135, 0, 0.2525], ["O", "4i", 0.1567, 0, 0.3859], ["O", "4i", 0.1776, 0, 0.9428], ["O", "4i", 0.3208, 0, 0.0826], ["O", "4i", 0.3444, 0, 0.5859], ["O", "4i", 0.4866, 0, 0.728], ["O", "8j", 0.0841, 0.272, 0.5607], ["O", "8j", 0.0864, 0.2208, 0.1029], ["O", "8j", 0.2464, 0.2219, 0.2263]], "relaxed_in": "r²SCAN+U (U = 1.7 eV on Mn and 1 eV on Cr)", "starting_structure": "a guess, made by putting other elements into another crystal's structure, and relaxing or resizing it with learned potentials"}, "ground_state": {"method": "r²SCAN+U", "program": "dft", "energy_above_hull_meV_per_atom": 0}, "notes_on_the_results": {"notes": ["By their coarse meshes of k-points, the list's energies can be several meV off.", "Spins are opposed in all of the Cr2–Cr3 pairs at 2.98 Å and in all of the Cr3–Mn2 pairs at 3.37 Å.", "This is the lowest state found from 65 collinear starts. The list's distances and energies, per Mn or Cr atom, are from rougher runs with fewer k-points, on the structure relaxed from parallel spins. With the two compared states relaxed and with the full k-points, this state lies 28 meV per Mn or Cr atom below parallel spins. In rougher runs, whose k-points may differ, another magnetic order lies only 2.2 meV per Mn or Cr atom above the one that is given, and has a gap in r²SCAN+U that is about 0.5 eV narrower. The list leaves out further states, from −26 up."]}}